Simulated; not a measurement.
{"formula": "TlNi2S3", "space_group": "P-3m1", "property": "Bader charges", "method": {"name": "r²SCAN, with Bader's analysis of the density", "program": "our DFT code", "known_error": "In our tests on over 100 crystals, our DFT code's and VASP's mean charges of an element differed by 0.01 e in the median, and by about 0.3 e at most, in perchlorates, where our DFT code's match a calculation with all the electrons."}, "notes": ["Sites are numbered by element in the order of the structure's list, and are given only where an element's atoms differ by 0.05 e or more.", "A Bader charge is not an oxidation state: in a salt it's usually smaller, and in an alloy it also counts how the atoms share the space.", "Our own script averages the atoms' charges, and gives any maximum of the density on a bond between two like atoms of a non-metal or metalloid to those atoms.", "The values leave out spin–orbit coupling."], "caution": "The crystal's structure or ground state is in some doubt; see the notes after the results.", "structure": {"cell": {"a": 6.661, "c": 6.032}, "sites": [["Tl", "2d", "1/3", "2/3", 0.3764], ["Ni", "1a", 0, 0, 0], ["Ni", "3e", 0.5, 0, 0], ["S", "6i", 0.1707, 0.8293, 0.8152]], "relaxed_in": "r²SCAN", "starting_structure": "a calculated one from the Alexandria database"}, "values": {"mean_charges_e": {"Tl": 0.58, "Ni": 0.58, "S": -0.58}, "charges_of_unlike_sites_e": {"Ni1": 0.75, "Ni2": 0.52}, "mean_basin_volumes_Å3": {"Tl": 27.4, "Ni": 10.7, "S": 22.4}}, "ground_state": {"method": "r²SCAN", "program": "our DFT code", "energy_above_hull_meV_per_atom": 0, "magnetic_order": "none"}, "notes_on_the_results": {"notes": ["The remaining notes are on the crystal's structure and ground state.", "Without spin–orbit coupling, a narrow gap in r²SCAN of a compound of Sb, Te, Hg or Tl can be too wide as well as too narrow."]}, "run_times": {"this_property": ["Our DFT code, r²SCAN single point with Bader charges (12 atoms, 180 k-points): 32 s on 4 vCPUs (Intel Xeon)."]}}